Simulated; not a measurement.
{"formula": "BaYCuTe3", "space_group": "Cmcm", "property": "point defect", "of": {"defect": "Ba on Y's site"}, "method": {"name": "HSE06 supercell at one k-point, with the atoms held where r²SCAN+rVV10 left them after a search in PBEsol, and corrected for its size", "program": "VASP 6.6.1, with our DFT code for the band gap and the permittivities, and pydefect 0.10.1 for the correction"}, "notes": ["Charges from +1 to −1 were calculated, in a supercell of 48 atoms whose images lie 9.9 Å apart. There, at one mean-value k-point, away from Γ, VASP relaxed eight defect structures with PBEsol, and then, with r²SCAN+rVV10, the best at each charge that the defect held. A relaxation stops, often at its first step in the second functional, once it is predicted to gain under 4 meV more in the first or 8 meV in the second, and that gain is counted. One that runs out of steps may have up to 50 meV left. The size correction (after Kumagai and Oba) uses a static permittivity of 13.5 to 17.6 by axis.", "Only the nearest neighbours are listed, so longer bonds may be left out.", "A shallow level's depth isn't the hybrid's own, since the model takes its mass and permittivity from the study in r²SCAN.", "The remaining notes are on the crystal's structure and ground state.", "r²SCAN+rVV10 puts Cu's and Ag's filled d levels too high, so such a compound's gap is typically 0.6 to 1.1 eV too narrow, and can close.", "With spin–orbit coupling a gap in r²SCAN+rVV10 is usually too narrow, so it needn't be nearer the real one than the gap without."], "caution": "Some of these results are doubtful; see the notes after them.", "structure": {"cell": {"a": 4.41, "b": 14.79, "c": 11.355}, "sites": [["Ba", "4c", 0, 0.2507, 0.25], ["Y", "4a", 0, 0, 0], ["Cu", "4c", 0, 0.5334, 0.25], ["Te", "4c", 0, 0.9306, 0.25], ["Te", "8f", 0, 0.3625, 0.5613]], "relaxed_in": "r²SCAN+rVV10", "starting_structure": "a measured one from the Crystallography Open Database"}, "values": {"host_band_gap_eV": 1.16, "stable_charges": [0, -1], "transition_levels": [{"charges": "0/-1", "above_valence_band_eV": 0.02, "below_conduction_band_eV": 1.14, "kind": "shallow acceptor"}]}, "ground_state": {"method": "r²SCAN+rVV10", "program": "our DFT code", "energy_above_hull_meV_per_atom": 0, "magnetic_order": "none"}, "notes_on_the_results": {"notes": ["VASP then ran HSE06 on two of the defect's structures and on the perfect cell, with the atoms held. Those are the states that were stable in r²SCAN or might become so, and the hybrid hasn't tested any other charge. The valence-band top is the perfect cell's highest level, moved by r²SCAN's step from its k-point to the true top, and the gap of 1.2 eV is HSE06's by our DFT code. These values leave out spin–orbit coupling, which narrows the ground state's gap by 0.19 eV.", "As the Fermi level rises through the gap, the defect's charge goes from 0 to −1. (0/−1) is shallow: no deeper state of its hole was found, and a hydrogen-like model with a calculated band mass of 0.41 free-electron masses binds it by roughly 0.023 eV. No positive state was found to be stable in the gap.", "Counting from the valence-band top, the study from r²SCAN+rVV10's energies, in the same gap, has (0/−1) shallow, about 0.023 eV from the valence-band top by a hydrogen-like model.", "At a charge of −1, it has 6 Te at 3.21 to 3.32 Å and 4 Cu at 3.67 Å, where Y had 6 Te at 3.02 to 3.08 Å and 4 Cu at 3.63 Å.", "In HSE06 some of the charge is in a band at a charge of 0, so that state is left out.", "These further numbers aren't settled. A state at a charge of 0 isn't counted, since some of the charge is in a band. If it is counted, then by HSE06's own states, at 0 and −1, (0/−1) lies 0.08 eV inside the valence band. The energy of so spread a hole depends on the cell. At its one k-point, the perfect crystal's highest filled level lies 0.28 eV below the valence-band top, and the hole gains up to 0.09 eV by exchange with itself."], "on_the_method": {"known_error": "This sort of defect wasn't checked systematically, but donors' levels deeper than 0.1 eV were 0.3 eV from measured ones on average, and anion vacancies' 0.5 eV."}}, "run_times": {"this_property": ["Our DFT code, r²SCAN single point, 2 runs (12 atoms): 10 s (24 k-points) and 18 s (120 k-points) on 4 vCPUs (AMD EPYC).", "Our DFT code, r²SCAN single point with band energies (12 atoms, 80 k-points, bands at 82 k-points): 15 s on 16 vCPUs (AMD EPYC).", "Our DFT code, r²SCAN single point with band energies (12 atoms, 80 k-points, bands at 17 k-points): 11 s on 4 vCPUs (AMD EPYC).", "Our DFT code, HSE06 single point with band energies (12 atoms, 48 k-points, bands at 1 k-point): 3.0 min on 16 vCPUs (AMD EPYC).", "Our DFT code, HSE06 single point (12 atoms, 48 k-points): 2.6 min on 16 vCPUs (AMD EPYC).", "Our DFT code, r²SCAN single point with band energies (12 atoms, 81 k-points, bands at 4 k-points): 20 s on 4 vCPUs (AMD EPYC).", "Our DFT code, r²SCAN DFPT Γ-point phonons, permittivity and Born charges with their ground state (12 atoms, 80 k-points, 605-point k-mesh for the density and further k-points of its own for the field's response): 2.7 min on 16 vCPUs (AMD EPYC).", "pydefect, finite-size charge corrections, 9 runs: 3 to 4 s each on 4 vCPUs (AMD EPYC), summing to 30 s.", "Its runs, timed or not, include those on the perfect crystal, and the semilocal search for the defect's structures."]}}